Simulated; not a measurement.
{"material": "amorphous SiO₂/largely crystalline HfO₂ with an oxide layer of 75% Dy and 25% Y", "family": "dipole layers between amorphous silica and largely crystalline hafnia", "design": {"dopant": "Y", "codopant": "Dy", "share": 75}, "added_cations_1e14_per_cm2": {"Dy": 5.44, "Y": 1.81}, "method": "Learned potentials made this structure. NEP89 quenched the two films, and PET-MAD relaxed them, and then, with every mass set to 25 u, melted the middle of the stack at 5000 K, held it at 3200 K for 4.5 ps, cooled it to 1400 K in 9 ps and then to 100 K, and relaxed it. r²SCAN in our DFT code at 500 eV (PAW, Γ point, dipole correction) then relaxed it for up to 12 steps, towards 0.12 eV/Å. Atoms tagged 0 stayed where the potentials put them, and those tagged 2 moved as one body. The undoped stacks' and crystalline oxides' values were calculated beforehand in our DFT code, with the same PAW files. A threshold shift is the vacuum step of a blank, which is the same stack with a layer of HfO₂, less this stack's. The learned potential is poor for open 4f shells, so it melted Y in place of Dy, and only the DFT relaxation tells the two apart. There Dy is trivalent, with its 4f electrons held in the core, so their levels are left out of the gap.", "check_against_measurements": "This method missed its check: for six elements, differences between mean shifts were 0.32 V off, where 0.25 was allowed and predicting no change gives 0.44. That supports a large change's direction, and not its size. The other quantities are unchecked. Measured with Dy alone, in other stacks: about −0.25 V from a 1 nm cap, of which an unknown share reached the interface (Van Elshocht et al., Journal of Vacuum Science and Technology B 27, 209, 2009). Measured with Y alone, in other stacks: −0.14 V for 0.1 nm of its oxide, and −0.22 V for 0.7 nm (Zheng et al., IEEE Transactions on Electron Devices, 2022).", "limits": "There is no silicon channel, gate metal or fixed charge, and the layer was put at the interface by hand. The potentials have no explicit long-range electrostatics. PET-MAD's energies favour large dipoles more than r²SCAN's do, so it probably exaggerates differences between layers. The slab's free faces can set its gap. The melt's height is fixed by an assumed volume for each oxide, which the added thickness mostly repeats.", "note": "This is one small glass. Its step scatters from glass to glass by 0.6 to 1.2 V, depending on the layer, so only the mean of many is a prediction. A state's shares are as our DFT code divides it among the atoms, and another division would give other shares.", "caution": "Some of these results are doubtful; see the notes after them.", "zero_of_the_shifts": "The blank only adds HfO₂ to HfO₂, which should shift nothing, yet its vacuum step lies 0.26 ± 0.05 V from that of the stack with no layer, for an unknown cause. So the zero of these shifts is unsure by about that much, and those from the blank were mostly more negative than the measured ones.", "threshold_shift_of_all_cells_V": {"mean": -0.321, "standard_error": 0.068, "cells": 128, "mean_from_the_stack_with_no_layer": -0.056}, "r2SCAN": {"vacuum_step_hafnia_less_silica_eV": -0.521, "slab_gap_eV": 4.058, "highest_filled_state_shares": {"O": 0.93, "Si": 0.0, "Hf": 0.04, "Dy": 0.02, "Y": 0.01}, "lowest_empty_state_shares": {"O": 0.65, "Si": 0.16, "Hf": 0.07, "Dy": 0.1, "Y": 0.01}, "threshold_shift_V": -0.213, "largest_force_left_eV_per_angstrom": 0.108, "dopants": {"Dy": {"effective_coordination_number": 5.37, "oxygen_bond_angstrom": 2.267, "share_of_its_oxygens_on_Si": 0.35, "share_of_its_oxygens_on_Hf": 0.77}, "Y": {"effective_coordination_number": 5.08, "oxygen_bond_angstrom": 2.288, "share_of_its_oxygens_on_Si": 0.33, "share_of_its_oxygens_on_Hf": 0.67}}, "Si_O_Si_bridges": 43, "oxygens_on_one_Si": 10, "O_O_bonds": 0}, "structure_from_the_learned_potentials": {"cell_angstrom": [10.5, 10.5, 29.0], "elements": "O O Si O O O O O O O Si O O O Si Si O O Si Si O O Si Si O O Si O Si Si O Si Si Si Si Si O Si Si O Si O Si O O O O O Si O O O O O O Si O O O O O O O Si O O Si O O O O O O Hf Hf Hf O O O Hf O O O O O Hf O O O Hf Hf Hf O O O Hf O O O O O Hf O O O O O O O Hf O O O O Hf O Hf O O Hf Hf O O O Hf O O O O O Hf O Hf Hf Hf Hf O Hf O O O Hf O Hf Dy O Dy Dy O O O O Dy Y O O O Y O O Dy Dy O O", "tags": "10100010110100101111011010000011100011111111101011110000100000100001011122112221211122111112122221211212212122121111121221112222222111121112222111111111111111111111", "positions_angstrom": [[8.659, 8.795, 9.982], [10.096, 2.97, 5.979], [4.769, 1.394, 12.375], [10.276, 7.886, 8.102], [8.275, 9.634, 7.458], [0.673, 5.413, 7.22], [8.567, 5.242, 10.149], [6.567, 9.819, 5.314], [0.6, 5.907, 9.537], [1.484, 2.201, 12.519], [7.968, 6.648, 6.328], [6.261, 5.386, 13.048], [10.433, 0.871, 7.523], [6.603, 4.826, 8.32], [5.113, 6.547, 13.177], [10.237, 1.318, 5.968], [1.748, 4.532, 15.086], [8.574, 2.892, 15.806], [7.78, 1.434, 12.544], [1.559, 3.6, 11.643], [8.426, 7.992, 5.472], [4.122, 1.329, 10.875], [6.261, 3.934, 12.294], [3.906, 7.888, 7.878], [1.689, 4.953, 12.479], [9.047, 0.356, 5.344], [1.273, 0.52, 8.354], [5.052, 3.951, 6.498], [8.095, 9.594, 5.846], [8.754, 8.41, 8.41], [6.16, 4.257, 10.728], [5.369, 7.946, 10.493], [3.351, 2.29, 9.79], [2.573, 0.771, 5.814], [4.541, 2.48, 6.949], [5.128, 10.182, 5.979], [3.842, 0.59, 13.38], [9.21, 1.516, 15.365], [7.801, 9.428, 11.225], [6.303, 4.121, 16.418], [6.982, 5.306, 9.796], [6.243, 9.291, 10.732], [2.197, 5.512, 13.913], [2.855, 3.583, 10.641], [2.443, 10.146, 15.807], [2.347, 10.496, 7.25], [5.021, 2.99, 12.781], [4.578, 6.407, 7.729], [10.019, 4.642, 9.699], [0.142, 3.643, 10.818], [6.409, 6.785, 10.09], [8.721, 1.067, 13.815], [7.896, 7.128, 7.897], [5.435, 1.147, 6.661], [3.135, 2.264, 6.153], [9.962, 4.317, 6.941], [8.49, 0.533, 11.325], [4.354, 2.448, 8.555], [2.32, 7.533, 7.639], [6.473, 6.124, 5.97], [8.878, 5.3, 6.218], [1.109, 0.936, 5.133], [4.214, 8.309, 9.416], [0.96, 6.769, 8.114], [9.624, 3.639, 8.388], [4.681, 8.892, 6.864], [5.628, 5.337, 7.121], [1.957, 1.808, 9.117], [3.78, 10.468, 5.055], [8.002, 8.887, 12.702], [1.406, 10.069, 13.399], [0.939, 10.134, 9.669], [5.683, 5.717, 21.935], [6.938, 2.215, 23.516], [8.06, 3.776, 17.623], [5.824, 2.172, 19.77], [8.406, 5.719, 22.121], [5.684, 2.215, 21.934], [5.646, 0.466, 23.891], [0.419, 8.864, 19.785], [5.644, 7.472, 23.89], [1.746, 9.529, 18.4], [5.428, 7.702, 14.267], [9.189, 5.388, 17.338], [0.391, 3.967, 23.882], [9.522, 7.467, 22.409], [0.322, 7.226, 18.208], [7.073, 0.588, 20.144], [9.375, 2.278, 18.356], [3.028, 3.846, 18.777], [2.208, 1.243, 14.462], [6.94, 9.214, 23.516], [6.874, 1.751, 17.861], [3.158, 2.218, 22.13], [5.686, 9.212, 21.933], [9.521, 3.967, 22.408], [0.392, 0.466, 23.883], [4.84, 7.477, 20.212], [8.408, 9.216, 22.122], [4.507, 3.885, 20.308], [4.516, 9.294, 18.213], [4.27, 7.47, 22.42], [6.968, 3.874, 19.446], [8.088, 7.465, 23.939], [2.833, 3.967, 23.942], [1.802, 7.365, 20.246], [5.645, 3.969, 23.891], [3.578, 2.003, 15.791], [8.085, 3.967, 23.935], [1.683, 9.216, 23.516], [9.744, 4.12, 20.241], [0.391, 7.467, 23.883], [7.308, 9.05, 18.639], [6.944, 6.329, 18.385], [5.777, 5.574, 19.781], [6.105, 0.574, 15.398], [0.312, 2.439, 19.823], [0.434, 5.711, 21.926], [7.206, 7.72, 16.236], [1.684, 5.715, 23.515], [6.94, 5.717, 23.516], [9.565, 7.36, 20.291], [4.482, 0.54, 20.228], [4.507, 2.39, 18.158], [9.521, 0.468, 22.41], [3.156, 9.22, 22.13], [2.832, 0.468, 23.945], [3.157, 5.719, 22.129], [0.431, 2.215, 21.928], [8.087, 0.466, 23.938], [4.272, 0.468, 22.422], [9.954, 0.471, 20.196], [8.579, 7.517, 17.725], [8.371, 0.425, 18.613], [5.717, 9.363, 19.786], [4.272, 3.97, 22.419], [1.851, 2.116, 18.55], [5.546, 2.208, 16.29], [3.833, 5.754, 13.778], [0.433, 9.212, 21.928], [8.404, 2.216, 22.122], [1.685, 2.217, 23.514], [2.83, 7.467, 23.944], [0.548, 5.775, 19.786], [3.137, 7.562, 18.478], [7.636, 3.047, 12.474], [3.223, 0.512, 17.801], [0.491, 0.289, 11.665], [1.589, 6.994, 14.242], [3.497, 7.342, 16.322], [1.752, 5.233, 18.068], [8.759, 0.205, 16.255], [0.596, 6.021, 16.298], [7.257, 9.316, 14.801], [4.374, 5.526, 18.326], [0.335, 1.376, 15.364], [1.756, 4.018, 20.269], [5.557, 6.316, 16.452], [9.635, 9.372, 18.24], [9.777, 7.87, 15.959], [3.146, 8.516, 14.526], [0.322, 9.639, 16.435], [6.292, 0.796, 12.516], [4.651, 7.364, 11.841]]}, "structure_after_r2SCAN": {"cell_angstrom": [10.5, 10.5, 29.0], "elements": "O O Si O O O O O O O Si O O O Si Si O O Si Si O O Si Si O O Si O Si Si O Si Si Si Si Si O Si Si O Si O Si O O O O O Si O O O O O O Si O O O O O O O Si O O Si O O O O O O Hf Hf Hf O O O Hf O O O O O Hf O O O Hf Hf Hf O O O Hf O O O O O Hf O O O O O O O Hf O O O O Hf O Hf O O Hf Hf O O O Hf O O O O O Hf O Hf Hf Hf Hf O Hf O O O Hf O Hf Dy O Dy Dy O O O O Dy Y O O O Y O O Dy Dy O O", "tags": "10100010110100101111011010000011100011111111101011110000100000100001011122112221211122111112122221211212212122121111121221112222222111121112222111111111111111111111", "positions_angstrom": [[8.627, 8.825, 9.968], [10.096, 2.97, 5.979], [4.653, 1.396, 12.387], [10.276, 7.886, 8.102], [8.275, 9.634, 7.458], [0.673, 5.413, 7.22], [8.5, 5.211, 10.163], [6.567, 9.819, 5.314], [0.548, 5.913, 9.529], [1.46, 2.285, 12.444], [7.968, 6.648, 6.328], [6.096, 5.424, 13.038], [10.433, 0.871, 7.523], [6.603, 4.826, 8.32], [4.96, 6.605, 13.134], [10.237, 1.318, 5.968], [1.488, 4.715, 15.002], [8.43, 3.137, 15.661], [7.653, 1.505, 12.454], [1.535, 3.681, 11.582], [8.426, 7.992, 5.472], [4.04, 1.365, 10.871], [6.096, 3.979, 12.277], [3.906, 7.888, 7.878], [1.65, 5.048, 12.385], [9.047, 0.356, 5.344], [1.273, 0.52, 8.354], [5.052, 3.951, 6.498], [8.095, 9.594, 5.846], [8.754, 8.41, 8.41], [5.999, 4.322, 10.71], [5.333, 7.956, 10.472], [3.317, 2.322, 9.77], [2.573, 0.771, 5.814], [4.541, 2.48, 6.949], [5.128, 10.182, 5.979], [3.712, 0.546, 13.34], [9.04, 1.731, 15.26], [7.747, 9.48, 11.187], [6.081, 4.346, 16.235], [6.919, 5.316, 9.808], [6.19, 9.308, 10.709], [2.034, 5.651, 13.845], [2.816, 3.652, 10.56], [2.195, 10.254, 15.683], [2.347, 10.496, 7.25], [4.885, 3.004, 12.792], [4.578, 6.407, 7.729], [9.963, 4.658, 9.696], [0.095, 3.652, 10.8], [6.398, 6.82, 10.067], [8.618, 1.206, 13.71], [7.896, 7.128, 7.897], [5.435, 1.147, 6.661], [3.135, 2.264, 6.153], [9.962, 4.317, 6.941], [8.37, 0.613, 11.228], [4.354, 2.448, 8.555], [2.32, 7.533, 7.639], [6.473, 6.124, 5.97], [8.878, 5.3, 6.218], [1.109, 0.936, 5.133], [4.19, 8.34, 9.395], [0.96, 6.769, 8.114], [9.624, 3.639, 8.388], [4.681, 8.892, 6.864], [5.628, 5.337, 7.121], [1.924, 1.829, 9.099], [3.78, 10.468, 5.055], [7.961, 8.989, 12.67], [1.225, 10.167, 13.241], [0.917, 10.122, 9.638], [5.292, 5.962, 21.708], [6.546, 2.46, 23.289], [7.774, 4.008, 17.488], [5.465, 2.419, 19.56], [8.015, 5.964, 21.894], [5.292, 2.46, 21.707], [5.254, 0.711, 23.664], [0.118, 9.112, 19.603], [5.253, 7.717, 23.664], [1.462, 9.822, 18.302], [5.272, 7.821, 14.141], [8.947, 5.637, 17.334], [-0.0, 4.212, 23.656], [9.131, 7.712, 22.182], [0.157, 7.578, 17.905], [6.698, 0.837, 19.945], [9.052, 2.505, 18.182], [2.679, 4.089, 18.545], [2.007, 1.327, 14.344], [6.548, 9.459, 23.289], [6.574, 1.995, 17.673], [2.767, 2.463, 21.903], [5.295, 9.457, 21.706], [9.129, 4.212, 22.181], [0.0, 0.712, 23.656], [4.451, 7.715, 19.991], [8.016, 9.461, 21.895], [4.131, 4.123, 20.088], [4.223, 9.505, 17.978], [3.879, 7.715, 22.194], [6.607, 4.109, 19.252], [7.696, 7.71, 23.712], [2.441, 4.212, 23.716], [1.441, 7.576, 20.058], [5.253, 4.214, 23.664], [3.352, 2.136, 15.598], [7.694, 4.212, 23.708], [1.291, 9.461, 23.289], [9.382, 4.357, 20.014], [-0.001, 7.712, 23.656], [7.016, 9.267, 18.553], [6.629, 6.558, 18.25], [5.405, 5.809, 19.58], [5.977, 0.853, 15.191], [-0.014, 2.686, 19.616], [0.042, 5.956, 21.7], [6.882, 8.01, 16.187], [1.293, 5.96, 23.288], [6.548, 5.962, 23.289], [9.218, 7.579, 19.984], [4.093, 0.785, 19.972], [4.192, 2.664, 17.927], [9.13, 0.713, 22.183], [2.764, 9.465, 21.903], [2.44, 0.713, 23.718], [2.765, 5.964, 21.902], [0.039, 2.46, 21.701], [7.696, 0.711, 23.711], [3.88, 0.713, 22.195], [9.597, 0.719, 20.001], [8.272, 7.748, 17.63], [8.051, 0.649, 18.454], [5.36, 9.6, 19.579], [3.881, 4.214, 22.192], [1.527, 2.36, 18.348], [5.317, 2.435, 16.085], [3.688, 5.837, 13.784], [0.041, 9.457, 21.701], [8.012, 2.461, 21.895], [1.293, 2.462, 23.288], [2.439, 7.712, 23.717], [0.188, 6.011, 19.528], [2.78, 7.793, 18.256], [7.482, 3.112, 12.394], [2.948, 0.754, 17.644], [0.354, 0.44, 11.538], [1.413, 7.137, 14.069], [3.262, 7.558, 16.13], [1.411, 5.483, 17.839], [8.543, 0.441, 16.151], [0.241, 6.238, 16.081], [7.138, 9.507, 14.712], [4.042, 5.757, 18.102], [0.16, 1.532, 15.265], [1.398, 4.284, 20.037], [5.272, 6.558, 16.302], [9.318, 9.594, 18.084], [9.396, 8.086, 15.742], [2.948, 8.701, 14.334], [0.059, 9.768, 16.32], [6.186, 0.822, 12.442], [4.534, 7.341, 11.746]]}, "notes_on_the_results": {"known_limit": "Where our DFT code holds a lanthanide's 4f shell in the core, it uses pslibrary's PAW files with an added f projector. That projector was set by agreement with VASP, so a repeat in VASP isn't wholly independent. "}, "run_times": ["melt and quench of 2 cells with the learned potential PET-MAD, 64 runs (164 atoms): 2,912 to 4,964 s each on 4 vCPUs (AMD EPYC, Intel Xeon).", "r²SCAN relaxation in our DFT code, 128 runs (164 atoms): 131 to 1,145 s each on 16 vCPUs (AMD EPYC, Intel Xeon).", "HSE06 single point in our DFT code, 4 runs (164 atoms): 548 to 1,209 s each on 16 vCPUs (AMD EPYC, Intel Xeon)."]}